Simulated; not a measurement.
{"formula": "LaTeCl", "space_group": "P4/nmm", "property": "Seebeck coefficient against doping and temperature", "of": {"carriers": "holes"}, "method": {"name": "Boltzmann equation at a constant relaxation time, on HSE06's bands with spin–orbit coupling", "program": "The DFT code and BoltzTraP2 26.3.1", "known_error": "In our tests on 16 doped crystals with gaps under 1 eV in r²SCAN, it missed 66 measured coefficients by 20 μV/K in the median, and nine in ten by under 70. Our tests had bands that were fitted to HSE06's levels at fewer k-points. Our checks add no k-points between the lines that a note describes, so a value can occasionally be off by several times what they show, above all where many bands cross near an edge, as in a supercell."}, "notes": ["Each mass is that of one parabolic band with as many holes and the same conductivity or Seebeck coefficient. Those are of the holes alone, and count the undoped crystal's own among them.", "The values without an axis are for grains of all orientations side by side.", "While one sign of carrier conducts, the coefficient depends on how the relaxation time changes with energy, and not on its length. The second set of values has scattering in proportion to the density of states, which in doped crystals missed measurements by more, nearly always falling short, and sometimes had the wrong sign.", "The highest power factor is sought among the dopings of 10¹⁷ to 10²¹ per cm³ that give the coefficient the carriers' own sign, and leave the Fermi level within 0.5 eV of the gap.", "Doping only moves the Fermi level in the static crystal's bands, which is crude at 10²¹ per cm³. Phonon drag and polarons are left out, and whether the crystal can be so doped or so heated isn't calculated.", "The remaining notes are on the crystal's structure and ground state.", "With spin–orbit coupling a gap in r²SCAN+rVV10 is usually too narrow, so it needn't be nearer the real one than the gap without."], "caution": "Some of these results are doubtful; see the notes after them.", "values": {"net_doping_per_cm3": [1e+18, 1e+19, 1e+20, 1e+21], "seebeck_coefficient_microvolt_per_K": {"300 K": [454, 268, 120, 26], "600 K": [572, 376, 193, 54], "900 K": [534, 431, 241, 83]}, "seebeck_coefficient_with_scattering_by_density_of_states_microvolt_per_K": {"300 K": [355, 173, 67, 3], "600 K": [484, 291, 128, 12], "900 K": [296, 353, 174, 29]}, "seebeck_coefficient_by_axis_microvolt_per_K": {"a": {"300 K": [448, 262, 119, 26], "600 K": [569, 374, 192, 57], "900 K": [534, 432, 242, 89]}, "c": {"300 K": [497, 304, 127, 24], "600 K": [585, 388, 196, 39], "900 K": [535, 429, 235, 53]}}, "conductivity_over_relaxation_time_1e18_per_ohm_m_s": {"300 K": [0.053, 0.51, 4.5, 31], "600 K": [0.045, 0.44, 4.2, 30], "900 K": [0.044, 0.39, 3.8, 28]}, "conductivity_over_relaxation_time_by_axis_1e18_per_ohm_m_s": {"a": {"300 K": [0.069, 0.66, 5.6, 39], "600 K": [0.056, 0.56, 5.2, 37], "900 K": [0.055, 0.49, 4.7, 35]}, "c": {"300 K": [0.021, 0.21, 2.4, 16], "600 K": [0.022, 0.22, 2.2, 15], "900 K": [0.022, 0.2, 1.9, 13]}}, "undoped_seebeck_coefficient_microvolt_per_K": {"600 K": -179, "900 K": -150}, "undoped_seebeck_coefficient_with_scattering_by_density_of_states_microvolt_per_K": {"600 K": -559, "900 K": -431}, "undoped_seebeck_coefficient_by_axis_microvolt_per_K": {"a": {"600 K": -179, "900 K": -152}, "c": {"600 K": -180, "900 K": -139}}, "undoped_conductivity_over_relaxation_time_1e18_per_ohm_m_s": {"600 K": 0.00067, "900 K": 0.022}, "undoped_conductivity_over_relaxation_time_by_axis_1e18_per_ohm_m_s": {"a": {"600 K": 0.00084, "900 K": 0.028}, "c": {"600 K": 0.00033, "900 K": 0.011}}, "undoped_carriers_of_each_sign_per_cm3": {"600 K": 5700000000000000.0, "900 K": 2e+17}, "fermi_level_below_the_valence_band_top_eV": {"300 K": [-0.06, 0.0, 0.09, 0.33], "600 K": [-0.2, -0.08, 0.06, 0.32], "900 K": [-0.36, -0.18, 0.01, 0.3]}, "conductivity_mass_in_electron_masses": {"300 K": [0.53, 0.55, 0.62, 0.9], "600 K": [0.63, 0.64, 0.67, 0.95], "900 K": [0.72, 0.72, 0.75, 1.0]}, "seebeck_mass_in_electron_masses": {"300 K": [0.74, 0.79, 0.97, 0.87], "600 K": [0.92, 0.93, 0.97, 0.91], "900 K": [0.96, 0.96, 0.97, 0.97]}, "highest_power_factor_over_relaxation_time_1e10_W_per_m_K2_s": {"300 K": 6.5, "600 K": 17, "900 K": 26}, "doping_at_that_power_factor_per_cm3": {"300 K": 1e+20, "600 K": 2e+20, "900 K": 3e+20}, "seebeck_coefficient_at_that_power_factor_microvolt_per_K": {"300 K": 116, "600 K": 147, "900 K": 159}, "gap_of_these_bands_eV": 0.89}, "structure": {"origin_choice": 2, "cell": {"a": 4.535, "c": 8.274}, "sites": [["La", "2c", 0.25, 0.25, 0.241], ["Te", "2c", 0.25, 0.25, 0.6389], ["Cl", "2a", 0.75, 0.25, 0]], "relaxed_in": "r²SCAN+rVV10", "starting_structure": "a calculated one from the Materials Project"}, "ground_state": {"method": "r²SCAN+rVV10", "program": "dft", "energy_above_hull_meV_per_atom": 0, "magnetic_order": "none"}, "notes_on_the_results": {"notes": ["HSE06's levels were calculated at every k-point. A rough fit to them, from r²SCAN's bands, served only to choose the first of those k-points.", "The bands have a gap of 0.89 eV, against a gap of 0.69 eV in r²SCAN with spin–orbit coupling. HSE06 places f bands only roughly, so these results would be unreliable if the narrow f bands of La lay near a band edge, which this calculation doesn't tell.", "Within 0.3 eV of their top, the valence bands have maxima at Γ (one valley) and at Γ (one valley, 0.05 eV lower).", "The sums count the calculated bands' states within 1.2 eV of the band edges, with BoltzTraP2's limit on the Fermi function's argument (fd._FD_XMAX) set to 60. For the second set, our script finds the mean squared velocity at each energy in bins of 0.005 meV, on up to eight randomly shifted k-meshes.", "BoltzTraP2 interpolated the bands from 166 k-points that symmetry leaves distinct, and misses further points near the edges by about 1 meV. The crystal's lattice planes lie up to 8.3 Å apart, so each k-point near a band edge was put on a line of 12 across the zone, at right angles to those planes. As a check, the sums were repeated with lines of half as many, and with a Fourier series that is smoother from one line to the next, each time with other random shifts. That changes the given tables of Seebeck coefficients and conductivities by 2% or less, with a coefficient's size taken as at least 86 μV/K and at most 500.", "The undoped crystal's own electrons and holes change the coefficient by 10 μV/K or more up to 10¹⁸ per cm³ at 900 K, and the second set's often at heavier doping and lower temperature too. Those values hang on the gap, and on giving electrons and holes the same relaxation time.", "The undoped values hang on the gap, and the coefficient above all on the assumption that electrons and holes have the same relaxation time. At 600 K they hold only for a perfect crystal, since a real one's defects can outnumber so few carriers. At 300 K so few carriers cross the gap that they aren't given.", "The remaining notes are on the crystal's structure and ground state.", "At its size, the gap in r²SCAN+rVV10 is typically 20 to 40% too narrow, by our tests, and can be under half the real one."]}, "run_times": {"this_property": ["r²SCAN single point, 2 runs (6 atoms): 5 s (75 k-points) and 8 s (216 k-points) on 4 vCPUs (AMD EPYC).", "r²SCAN single point with band energies, 2 runs (6 atoms, 128 k-points): 8 s (bands at 3 k-points) and 12 s (bands at 91 k-points) on 4 vCPUs (AMD EPYC).", "r²SCAN+SOC single point with band energies, 3 runs (6 atoms, 100 k-points): from 8 s (bands at 32 k-points) to 11 s (bands at 39 k-points) on 16 vCPUs (AMD EPYC), summing to 27 s.", "r²SCAN+SOC single point with band energies, 3 runs (6 atoms, 100 k-points): from 15 s (bands at 4 k-points) to 17 s (bands at 10 k-points) on 4 vCPUs (AMD EPYC), summing to 48 s.", "Gaussian-process model of a hybrid's correction to the bands, 4 runs: 1 to 2 s each on 4 vCPUs (AMD EPYC), summing to 5 s.", "HSE06+SOC single point with band energies, 3 runs (6 atoms, 32 k-points, light settings): from 45 s (bands at 13 k-points) to 58 s (bands at 26 k-points) on 16 vCPUs (AMD EPYC), summing to 2.6 min.", "HSE06+SOC single point with band energies, 2 runs (6 atoms, 32 k-points, light settings): 8.3 min (bands at 90 k-points) and 12 min (bands at 102 k-points) on 16 vCPUs (Intel Xeon).", "BoltzTraP2, band interpolation and Boltzmann transport, 3 runs (6 atoms, 5 bands): from 8 s to 12 s (both of those: 166 irreducible k-points) on 4 vCPUs (AMD EPYC), summing to 30 s.", "BoltzTraP2, band interpolation and search for valleys (6 atoms, 5 bands, 74 irreducible k-points): 4 s on 4 vCPUs (AMD EPYC).", "Together these used 6.5 vCPU-hours."]}}